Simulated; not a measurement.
{"formula": "C24H20CuN14O6", "space_group": "P-1", "property": "effective masses", "method": {"name": "r²SCAN+rVV10 without spin–orbit coupling or phonons, as the bare bands' conductivity masses, averaged over each edge's carriers at 300 K", "program": "The DFT code and BoltzTraP2 26.3.1"}, "notes": ["A carrier's mass is the harmonic mean over directions.", "The distance to the next band is the least at one k-point, among the states within 0.1 eV of the edge.", "A density-of-states mass is that of one band with both spins which would hold as many carriers.", "The moments are held in their order, which a real crystal may have lost at 300 K. Another order, even of nearly the same energy, can halve or double a heavy mass.", "Values are capped at 50 mₑ. A heavier mass is only rough, and the interpolation's noise can make it far too light.", "Coordinates of k are in the reciprocal axes of the conventional cell.", "The remaining notes are on the crystal's structure and ground state.", "Without a U, the gap in r²SCAN+rVV10 of a compound with moments on an open d shell can be several times too narrow.", "r²SCAN+rVV10 can choose the wrong magnetic order, or give one to a crystal that really has none."], "caution": "Some of these results are doubtful; see the notes after them.", "structure": {"cell": {"a": 6.675, "b": 9.216, "c": 10.646, "alpha": 89.92, "beta": 98.58, "gamma": 105.1}, "sites": [["Cu", "1a", 0, 0, 0], ["C", "2i", 0.0207, 0.2114, 0.19], ["C", "2i", 0.2181, 0.271, 0.1449], ["C", "2i", 0.2501, 0.8474, 0.7116], ["C", "2i", 0.2538, 0.0704, 0.4264], ["C", "2i", 0.3048, 0.19, 0.5152], ["C", "2i", 0.3697, 0.3999, 0.1933], ["C", "2i", 0.4052, 0.8386, 0.6314], ["C", "2i", 0.4003, 0.0551, 0.3514], ["C", "2i", 0.4078, 0.6576, 0.9452], ["C", "2i", 0.4313, 0.2162, 0.0091], ["C", "2i", 0.4397, 0.5647, 0.852], ["C", "2i", 0.497, 0.7105, 0.4749], ["O", "2i", 0.0197, 0.2508, 0.7349], ["O", "2i", 0.0459, 0.5902, 0.1368], ["O", "2i", 0.1685, 0.8299, 0.1162], ["N", "2i", 0.0107, 0.3989, 0.3495], ["N", "2i", 0.0643, 0.7236, 0.1735], ["N", "2i", 0.0694, 0.7373, 0.72], ["N", "2i", 0.1007, 0.9225, 0.8539], ["N", "2i", 0.2482, 0.1807, 0.0532], ["N", "2i", 0.2674, 0.9605, 0.7929], ["N", "2i", 0.3533, 0.7233, 0.5455], ["H", "2i", -0.0089, 0.5173, 0.7146], ["H", "2i", 0.094, 0.6016, 0.5889], ["H", "2i", 0.1014, -0.0109, 0.413], ["H", "2i", 0.1959, 0.2074, 0.5759], ["H", "2i", 0.2628, 0.6332, 0.9848], ["H", "2i", 0.3175, 0.4652, 0.8151], ["H", "2i", 0.3366, 0.4684, 0.2653], ["H", "2i", 0.3637, 0.9661, 0.2788], ["H", "2i", 0.4487, 0.1417, 0.9352], ["H", "2i", 0.4509, 0.6148, 0.408]], "relaxed_in": "r²SCAN+rVV10", "starting_structure": "a measured one from the Crystallography Open Database"}, "values": {"electron_mass_mₑ": "over 50", "electron_masses_by_direction_mₑ": {"at 2° from [011]": "over 50", "at 4° from the normal to the bc plane": "over 50", "at 9° from [01−1]": "over 50"}, "electron_density_of_states_mass_mₑ": 14, "effective_density_of_conduction_states_at_300_K_per_cm3": 1.3e+21, "conduction_bottom_at": "zone-boundary point k = (0, 0.5, −0.5)", "distance_to_the_next_conduction_band_of_its_spin_eV": 0.73, "distance_to_the_conduction_bottom_of_the_other_spin_eV": 0.7, "hole_mass_mₑ": "over 50", "hole_masses_by_direction_mₑ": {"at 13° from b": "over 50", "at 16° from the normal to the bc plane": "over 50", "at 12° from the normal to the ab plane": "over 50"}, "hole_density_of_states_mass_mₑ": 11, "effective_density_of_valence_states_at_300_K_per_cm3": 8.9e+20, "valence_top_at": "zone-boundary point k = (0.5, 0, 0)", "distance_to_the_next_valence_band_of_its_spin_eV": 0.05, "distance_to_the_valence_top_of_the_other_spin_eV": 0.07}, "ground_state": {"method": "r²SCAN+rVV10", "program": "dft", "energy_above_hull_meV_per_atom": 371, "magnetic_order": "ferromagnetic", "kind_of_order_is_decided_in_this_method": false}, "notes_on_the_results": {"notes": ["The conduction band comes within 0.02 eV of its bottom at the zone-boundary point k = (0.5, 0, 0) too.", "Electrons, whose edge lies at the zone-boundary point k = (0, 0.5, −0.5): 220 mₑ at 2° from [011], 2200 at 4° from the normal to the bc plane and 20000 at 9° from [01−1], with a harmonic mean of 610. Their band comes within 0.02 eV of that edge at the zone-boundary point k = (0.5, 0, 0), where the gap counts as direct. Their density-of-states mass, that of one band with both spins which would hold as many carriers as all their valleys do, is 13.7 mₑ. At the edge's own wavevector, the next band of its spin lies 0.94 eV higher. Among the states within 0.1 eV of the edge, that vertical distance falls to about 0.73 eV. The other spin's edge lies about 0.70 eV higher.", "Holes, whose edge lies at the zone-boundary point k = (0.5, 0, 0): 78 mₑ at 13° from b, 180 at 16° from the normal to the bc plane and 350 at 12° from the normal to the ab plane, with a harmonic mean of 140. Their density-of-states mass, that of one band with both spins which would hold as many carriers as all their valleys do, is 10.8 mₑ. At the edge's own wavevector, the next band of its spin lies 0.21 eV lower. Among the states within 0.1 eV of the edge, that vertical distance falls to about 0.05 eV. The other spin's edge lies about 0.07 eV lower.", "HSE06 puts the conduction bottom at zone-boundary point k = (0, 0, 0.5), so the electrons' masses may differ from these.", "The gap of these bands, 1.74 eV, is well under HSE06's, 3.53, but HSE06 can overstate the gaps of such compounds, so either may be the nearer.", "The remaining notes are on the crystal's structure and ground state.", "The magnetic order is undecided, since the lowest states are too close to rank with confidence."], "on_the_method": {"known_error": "We have no test on magnets or on crystals of molecules or on bands as narrow as its electrons' and holes', whose masses depend strongly on the functional, and whose real carriers often hop as small polarons."}}, "run_times": {"this_property": ["r²SCAN+rVV10 single point with band energies, 5 runs (65 atoms, 72 k-points, spin-polarised): from 75 s (bands at 1 k-point) to 6.2 min (bands at 320 k-points) on 16 vCPUs (Intel Xeon), summing to 14 min.", "BoltzTraP2, band interpolation and Boltzmann transport (65 atoms, 9 bands, 46 irreducible k-points): 3 s on 4 vCPUs (Intel Xeon).", "Together these used 3.8 vCPU-hours."]}}